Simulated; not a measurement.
{"film": "W", "face": "W(110)", "precursor": "W(CH3)6", "co_reactants": ["CH3OH"], "about": "A calculated cycle of thermal atomic layer deposition (ALD), in growth on one face of the film itself, so it says nothing of nucleation on another material. Its values are calculated, and use a measurement only where they say so. The precursor and the process may never have been tried, and volatility wasn't calculated. * marks an adsorbed species, (g) a gas and (s) a solid. Formulas show which atoms are joined, and no multiple bonds.", "caveat": "In rev-vdW-DF2's tests of this slab with Cl, CO and an adatom, a finer k-mesh than the energies' moved an energy of adsorption by up to 0.04 eV (2.1%), a wider cell (where the site was the same) by 0.010 eV (0.5%), and more held layers by 0.02 eV (0.8%), where the percentages are of those energies' mean size.", "series": ["Thermal ALD on W(110) with CH3OH, in which the metal's precursor changes", "Thermal ALD on W(110) from W(CH3)6, in which the co-reactant changes", "Thermal ALD from W(CH3)6 and CH3OH, in which the film or its face changes"], "conditions": "W(CH3)6 at 10 Pa for 2 s, then CH3OH at 100 Pa for 10 s, each followed by 5 s in vacuum.", "method": {"slab": "The slab was cut from the crystal at rev-vdW-DF2's lattice (a = 3.172 Å), and is 6.7 Å thick, with its lowest 50% of atoms held.", "dft": "Plane-wave PAW DFT in our DFT code. Each adsorbed fragment and each step was calculated alone on a slab about 11 to 14 Å wide. Learned potentials proposed poses and paths, and rev-vdW-DF2 gave the structures and the adsorbates' harmonic vibrations. r²SCAN+rVV10, optB88-vdW and RPBE are single points on those. optB88-vdW is close kin to rev-vdW-DF2, so their agreement shows little. RPBE has no dispersion, and can leave a molecule unbound on those structures, which acts as a false barrier to its landing, so its kinetics means little for bulky precursors.", "network": "The steps were listed by rule: the loss of each ligand, the scissions of small fragments, chosen transfers of H and of ligands, and the ways to volatile products. A step outside that list may be faster. A metal complex or silane that any of our cycles doses is taken only in the pose in which it lands, even where a step makes it on the face. Some have a form that is lower by 0.2 to about 2 eV, so such a step can be far too slow. No step here joins C* to C2*, which can matter. ", "rates": "Harmonic transition-state theory, on the adsorbates' own modes less a saddle's lowest, with those under 50 cm⁻¹ raised to that, and ideal gases with their full entropy. There's no tunnelling, and equivalent paths count once. Diffusion and a molecule's landing in its adsorbed state are assumed to have no barrier. An atom joins or leaves a solid, with no barrier, as a bare adatom. On a flat face a lone one usually lies well above the solid, so the last ligand may leave more easily at a real step or island. A metal atom can also do so with one of the face's O, as at a kink, and in a further run with one halogen. Either can give etching, which may or may not be real. Where DFT's layers of a compound film's own elements, or of Al or Zn, gather into islands, atoms also pass straight between those and the solids, which can speed etching as well as growth, though a step's values are a lone adatom's. Other atoms first have to leave theirs.", "simulation": "Our own mean-field rate equations, with 15 sites a nm² and nothing fitted to measurements, ran from the clean face for up to 100 cycles. Residues can go on building up for thousands, so even a growth that isn't marked as still changing may later fall, or stop. By-products never return, one with a metal, Si or B but no C or H leaves no faster than its vapour pressure in that functional allows (where it isn't also a reactant, and the calculated solids and 100 Pa of O2 can make it up; RPBE's is often many powers of ten above the others', and can give false etching), and the face keeps its structure. In a cycle, residues stay on top and block the face, and a solid that their chemical potentials favour is only noted. The precursor was also run by itself, on the steps that all its cycles on this face share, and once more with its metal's carbides, nitrides, oxides and phosphides free to grow and one atomic layer of the film within reach. Any carbon of its own can also become graphite, with no barrier, in a third such run, and in no other. In those three its own O, and its N except on a nitride, are crowded as its other fragments are. No other solid has a surface of its own, so the model can miss the growth of an oxide that ends a real window. The cycles ended sooner only where they repeated exactly, or were very slow to integrate. Any others are marked as still changing if their deposit varied by over 5% plus 0.005 atoms a nm² in the last 30, unless they swing. A swing's mean can depend on the time steps. Bare foreign adatoms that are under 1e-20 a site name no solid, unless the face also holds islands of them, or bare carbon chains.", "crowding": "A fragment's binding weakens as in DFT's layers of it, or of one with the same two or more atoms other than H, and steeply beyond the densest, which a small cell can make too sharp for a large ligand. Any other, and NH3, is raised by the layer's spreading pressure times its van der Waals footprint, and if it's volatile by at most its binding. Any attraction in DFT's layers is left out, unless single atoms gather into islands. A gas with a calculated vapour pressure counts as volatile above 1e-4 Pa, a sharp switch that can itself start or stop the growth. Only this cycle's own layers lend their curves, so another cycle on this face may crowd the same fragment differently. A molecule that may lie on top of the layer takes almost no room, so one that evaporates slowly can pile up past a layer. A metal complex's saddle is raised as its reactants are, and any other by the mean of its two sides. There are no hydrogen bonds between unlike species, so NH3 and H2O are hindered too much. In 5678 of our rev-vdW-DF2 calculations of a fragment or a saddle in a layer of another, made after this rule was chosen, the mean rise was 0.52 eV, and 0.80 eV by this rule, whose mean error was 0.50 eV (77% of the rises' mean size). 40% of those layers were of O, CO, Cl or F, and 75% on pure metals. A full layer can jam, since a step's products need their whole size in it, which can give a false lack of growth. Growth can be very sensitive to those sizes: making one residue 7% smaller cut one cycle's a hundredfold, and giving fragments that differ only in H their own sizes, in place of one, moved some onsets by over 200 K, in several functionals alike. The model also assumes that H crowds only H, that bare metal atoms crowd only each other, that a co-reactant's own O, N, halogen, Si, B, Al or Zn species crowd only each other (but for O beside a halide or oxide precursor), and that all the rest crowd each other. In DFT's layers those groups do crowd each other. The assumption stands in for a real layer's defects and for reactions on top of it, so the groups' amounts can add up to more than a real face holds. One further run has a single group."}, "checks_against_measurements": ["This model missed our pass mark against published processes (70% of each outcome right, and temperatures within 50 K, better than guessing their median and 75% in order). So did an earlier version, whose cases guided its changes. It ran at its own doses, on flat faces, and is fitted to no case, but wasn't built blind to any. Growth counted, self-limited or not, at any temperature that the paper tried, unless one foreign solid stayed favoured. The figures are rev-vdW-DF2's. Its new cases are too few for a pass. Of 6 processes that grew the metal, it grew it in 3, but all of those are just old cases with one more dose. In 6 that grew an oxide or a nitride, it grew no metal, but nothing else either. For 7 precursors, its temperatures of decomposition were a mean 219 K from the published ones (42% of the absolute temperature; +162 K with its sign), or 120 K (23%; +40 K) if their carbon can become graphite, against 85 K for guessing their median. Many of the published ones are only upper bounds, and one is disputed. On the old cases, which are no test of the changes, it grew the metal in 19 of the 24 that did (RPBE in 4, and rev-vdW-DF2 in 2 if every adsorbate crowds every other), and wrongly in 3 of the 11 that didn't. It was off by 78 K (16%; +58 K) in 18 lowest reported temperatures of growth, against 47 K for guessing, and by 267 K (50%; +255 K) in 8 of decomposition, or 126 K (24%; +37 K) with graphite, against 86 K. Temperatures outside 50 to 650 °C count as those ends, and without graphite 9 of the 15 precursors didn't decompose below 650 °C. Most of the processes that grew the metal burn the ligands of Ru, Rh or Ir, and none confirms the model's growth from a chloride, or of a silicide or an aluminide.", "The model also missed our pass mark on published processes for Co, Cu, Ni, Pt, W and four nitrides, with no silicide or aluminide among them. They were listed beforehand, but the model was then changed after runs on closely related cycles, and a few weren't calculated. In rev-vdW-DF2 it grew the metal in 13 of 15 that did (7 if every adsorbate crowds every other, and 4 in RPBE), though two of those were only a Cu precursor's own decomposition. The count stayed at 13 until more of nitrogen's steps were added, which made it 14, but that came after these results had been seen, so the gain is no test. It grew the metal in just 2 of 12 more that had been set aside as poorer tests. It grew a conducting nitride in 2 of 10 that did, and only from 450 °C. Of 28 that gave an oxide, another nitride or nothing, it wrongly grew the conductor in 11 (4 with that crowding), and nothing in 14. With O₂ or O₃ as the only co-reactant, all 12 processes of Co, Cu, Ni and W really gave oxides, but it gave the metal in 7. It was off by a mean 122 K (23% of the absolute temperature; +89 K with its sign) in 11 lowest reported temperatures of growth, most of all on the nitrides, against 79 K for guessing their median. In 11 temperatures of decomposition, many only bounds and none on Cu or Ni, it was off by 264 K (51%; +264 K), or 135 K (26%; +84 K) with graphite, against 66 K. Those figures count as 650 °C the 2 that didn't grow below that, and the 7 that didn't decompose (1 with graphite).", "Against the tabulated enthalpies of 26 whole reactions of 12 precursors (halides, carbonyls and RuO₄), for each molecule of precursor, the mean absolute error was 1.57 eV (47% of the mean size) in rev-vdW-DF2, 1.59 (47%) in r²SCAN+rVV10, 1.94 (57%) in optB88-vdW and 1.76 (52%) in RPBE. Every one was too far uphill in every method, so the methods' spread doesn't show this error. VASP repeated three of them in all but RPBE, and was a further 0.05 to 0.36 eV uphill (2% to 13% of the error). In rev-vdW-DF2, 93 differences between them of over 0.3 eV (5.1 on average) were 15% off, and 95% had the right sign. So rev-vdW-DF2 missed our pass mark (0.5 eV and 15%). For 3 that burn two precursors' ligands, the mean absolute error was 5.53 eV (8.9% of the mean size) in rev-vdW-DF2, 4.46 (7.1%) in r²SCAN+rVV10, 5.67 (9.1%) in optB88-vdW and 4.88 (7.8%) in RPBE. So rev-vdW-DF2 missed our pass mark (the same).", "Against 15 barriers of small molecules on Ru, Rh, Ir and NiAl, derived from measurements (three are those of functionals that match molecular beams, one of them RPBE), the mean absolute error was 0.41 eV (46% of the mean size) in rev-vdW-DF2, 0.50 (55%) in r²SCAN+rVV10, 0.35 (39%) in optB88-vdW and 0.16 (18%) in RPBE. On average rev-vdW-DF2 put the 7 from the gas 0.56 eV (77%) too low, the 5 splittings on the surface 0.29 eV (31%) too low and the 3 recombinations 0.28 eV (22%) too high. In rev-vdW-DF2, 29 differences between them of over 0.2 eV (0.87 on average) were 58% off, and 86% had the right sign. So rev-vdW-DF2 missed our pass mark (0.2 eV and 25%, with differences under 50% off and 85% right in sign). RPBE met it. Trends between faces are barely tested. No measured case had a halogen, a precursor or a large ligand, or was on Mo or a silicide.", "Against 9 binding energies of H, O and small molecules on Ru, Rh and Ir, derived from measurements, the mean absolute error was 0.33 eV (29% of the mean size) in rev-vdW-DF2, 0.49 (43%) in r²SCAN+rVV10, 0.33 (29%) in optB88-vdW and 0.29 (25%) in RPBE. In rev-vdW-DF2, all of them were too strong. RPBE's error is mostly that of NH₃ and two alkanes, which it binds too weakly or not at all. In rev-vdW-DF2, 7 differences between them of over 0.2 eV (0.61 on average) were 25% off, and 100% had the right sign. So rev-vdW-DF2 missed our pass mark (0.2 eV and 25%, with differences under 50% off and 85% right in sign). Trends between faces are barely tested. No measured case had a halogen, a precursor or a large ligand, or was on Mo or a compound."], "this_network": {"fragments": 42, "steps": {"with a saddle": 65, "with no saddle on their lowest proposed path": 1, "with an estimated top": 3}, "layers": 10}, "how_steps_are_given": "Each functional's list is the reaction energy and the barrier (electronic, in eV), and log10 of the rate constant per second at 200, 300 and 400 °C. All are for the bare face, and count from reactants that lie apart, so crowding changes them. A rate is the constant times each reactant's coverage, and a landing's is for one site at its dose's pressure. The bonds and the prefactor are rev-vdW-DF2's, and the prefactor goes with the electronic barrier at 300 °C. The lists of fastest steps rank only scissions, chosen transfers and desorption, and not additions or most other reverse steps, which may be faster.", "cycle": {"simulation": "rev-vdW-DF2's at 400 °C", "outcome": "no growth of W, with solid C favoured", "route": "A closed route for one unit of film, which doesn't run at any useful rate. It's pieced together from the commonest steps in any of that simulation's cycles, with a preference for taking up a co-reactant and for ordinary by-products.", "net": {"reaction": "W(CH3)6(g) + 3 CH3OH(g) → W(s) + 3 HCHO(g) + 6 CH4(g)", "electronic energy, and free energy at 200, 300 and 400 °C with each gas at 1 bar, in eV": {"rev-vdW-DF2": [-3.75, -7.16, -7.79, -8.4], "r²SCAN+rVV10": [-3.51, -6.92, -7.54, -8.16], "optB88-vdW": [-3.66, -7.08, -7.7, -8.32], "RPBE": [-4.56, -7.98, -8.6, -9.22]}, "agreement": "The functionals agree on the sign at 300 °C, where they differ by up to 1.06 eV, or 13% of its mean size.", "by_other_methods": {"about": "Enthalpy at 298 K, partly from measurement. The gases and the solid's free atoms are in each method, in Gaussians, with rev-vdW-DF2's vibrations. The atoms condense by their elements' measured enthalpies of sublimation (CRC Handbook, 2000), and a compound forms from its elements in rev-vdW-DF2. It has no spin–orbit coupling, whose lowering of a heavy atom would put deposition further downhill. No rate or simulation uses it. Against the tabulated enthalpies of 12 reductions of gaseous halides and oxides by H₂, the mean absolute error was 0.46 eV (20% of the mean size) in ωB97M-V, 0.55 (23%) in ωB97M(2) and 0.35 (15%) in CCSD(T). So ωB97M-V missed our pass mark (0.5 eV and 15%). On the 26 reactions by which the slabs' methods were checked, the mean absolute error was 0.72 eV (21% of the mean size) in ωB97M-V, 0.85 (25%) in ωB97M(2) and 0.32 (9.4%) in CCSD(T). On the 3 that burn ligands, the mean absolute error was 1.68 eV (2.7% of the mean size) in ωB97M-V, 1.68 (2.7%) in ωB97M(2) and 0.32 (2.1%) in CCSD(T) (on the 1 that gave a value). No scored case had Rh or Ir.", "enthalpy_at_25_°C_eV": {"CCSD(T)": -4.5, "ωB97M-V": -4.59, "ωB97M(2)": -4.2}}}, "doses": [{"dose": "W(CH3)6", "sum": "W(CH3)6(g) + 6 H* → W(s) + 6 CH4(g)", "steps": [{"step": "W(CH3)6(g) → W(CH3)6*", "rev-vdW-DF2": [-0.84, 0.0, 3.7, 3.6, 3.6], "r²SCAN+rVV10": [-1.05, 0.0, 3.7, 3.6, 3.6], "optB88-vdW": [-0.88, 0.0, 3.7, 3.6, 3.6], "RPBE": [0.32, 0.32, -3.2, -2.5, -2.0]}, {"step": "W(CH3)6* + H* → W(CH3)5* + CH4*", "note": "Its top isn't a converged saddle, but is held where a learned potential's was. In DFT further bonds parted beyond its top.", "rev-vdW-DF2": [-3.4, 0.3, 9.3, 9.8, 10.2], "r²SCAN+rVV10": [-3.56, 0.31, 9.2, 9.7, 10.1], "optB88-vdW": [-3.08, 0.32, 9.1, 9.7, 10.1], "RPBE": [-2.66, 0.39, 8.3, 9.0, 9.5], "log10_prefactor": 12.5}, {"step": "W(CH3)5* → W(CH3)4* + CH3*", "note": "Its lowest proposed path had no saddle. Any further barrier is the height of a pose on that path over the lowest one.", "rev-vdW-DF2": [-0.69, 0.07, 12.4, 12.5, 12.6], "r²SCAN+rVV10": [-0.83, 0.05, 12.6, 12.6, 12.7], "optB88-vdW": [-0.68, 0.04, 12.6, 12.7, 12.7], "RPBE": [-0.68, 0.0, 13.0, 13.0, 13.0], "log10_prefactor": 13.1}, {"step": "W(CH3)4* → W(CH3)3* + CH3*", "rev-vdW-DF2": [-0.65, 0.05, 12.5, 12.6, 12.7], "r²SCAN+rVV10": [-0.73, 0.03, 12.7, 12.8, 12.8], "optB88-vdW": [-0.64, 0.06, 12.5, 12.5, 12.6], "RPBE": [-0.88, 0.04, 12.6, 12.7, 12.7], "bonds_at_the_saddle": "W–C 2.95 Å", "log10_prefactor": 13.0}, {"step": "W(CH3)3* → W(CH3)2* + CH3*", "rev-vdW-DF2": [-0.95, 0.19, 10.7, 11.0, 11.3], "r²SCAN+rVV10": [-1.1, 0.2, 10.6, 10.9, 11.2], "optB88-vdW": [-0.83, 0.18, 10.8, 11.1, 11.4], "RPBE": [-0.74, 0.22, 10.4, 10.8, 11.1], "bonds_at_the_saddle": "W–C 2.71 Å", "log10_prefactor": 12.7}, {"step": "W(CH3)2* → W(CH3)* + CH3*", "rev-vdW-DF2": [0.28, 0.7, 5.6, 6.8, 7.7], "r²SCAN+rVV10": [0.23, 0.78, 4.7, 6.2, 7.2], "optB88-vdW": [0.28, 0.71, 5.5, 6.8, 7.7], "RPBE": [0.13, 0.8, 4.5, 6.0, 7.0], "bonds_at_the_saddle": "W–C 3.33 Å", "log10_prefactor": 13.0}, {"step": "W(CH3)* + H* → W* + CH4*", "note": "Its top isn't a converged saddle, but is held where a learned potential's was.", "rev-vdW-DF2": [0.5, 0.82, 3.4, 5.0, 6.2], "r²SCAN+rVV10": [0.73, 0.95, 2.1, 3.9, 5.2], "optB88-vdW": [0.44, 0.86, 3.1, 4.8, 5.9], "RPBE": [0.41, 0.88, 2.8, 4.5, 5.7], "log10_prefactor": 12.3}, {"step": "CH3* + H* → CH4*", "times": "4", "rev-vdW-DF2": [0.86, 1.56, -2.5, 0.6, 2.7], "r²SCAN+rVV10": [1.15, 1.82, -5.2, -1.7, 0.7], "optB88-vdW": [0.69, 1.47, -1.5, 1.3, 3.3], "RPBE": [0.42, 1.4, -0.8, 2.0, 3.9], "bonds_at_the_saddle": "C–H 1.50 Å", "log10_prefactor": 14.3}, {"step": "CH4* → CH4(g)", "times": "6", "rev-vdW-DF2": [0.12, 0.12, 11.3, 11.3, 11.3], "r²SCAN+rVV10": [0.15, 0.15, 11.0, 11.0, 11.1], "optB88-vdW": [0.15, 0.15, 10.9, 11.0, 11.0], "RPBE": [-0.07, 0.0, 13.0, 13.0, 12.7], "log10_prefactor": 12.4}, {"step": "W* → W(s)", "reaction_energy_eV": {"rev-vdW-DF2": -1.3, "r²SCAN+rVV10": -1.36, "optB88-vdW": -1.22, "RPBE": -1.2}}]}, {"dose": "CH3OH", "sum": "3 CH3OH(g) → 3 HCHO(g) + 6 H*", "steps": [{"step": "CH3OH(g) → CH3OH*", "times": "3", "rev-vdW-DF2": [-0.9, 0.0, 5.2, 5.1, 5.1], "r²SCAN+rVV10": [-1.05, 0.0, 5.2, 5.1, 5.1], "optB88-vdW": [-0.92, 0.0, 5.2, 5.1, 5.1], "RPBE": [-0.32, 0.0, 4.8, 4.4, 4.2]}, {"step": "CH3OH* → CH3O* + H*", "times": "3", "rev-vdW-DF2": [-1.48, 0.32, 10.9, 11.2, 11.4], "r²SCAN+rVV10": [-1.67, 0.31, 10.9, 11.2, 11.4], "optB88-vdW": [-1.46, 0.37, 10.3, 10.7, 11.0], "RPBE": [-1.22, 0.47, 9.3, 9.9, 10.3], "bonds_at_the_saddle": "O–H 1.19 Å", "log10_prefactor": 14.0}, {"step": "CH3O* → HCHO* + H*", "times": "3", "rev-vdW-DF2": [-0.39, 0.85, 5.1, 6.4, 7.3], "r²SCAN+rVV10": [-0.58, 0.86, 5.0, 6.3, 7.3], "optB88-vdW": [-0.25, 0.93, 4.2, 5.7, 6.7], "RPBE": [-0.3, 0.9, 4.5, 5.9, 6.9], "bonds_at_the_saddle": "C–H 1.50 Å", "log10_prefactor": 13.9}, {"step": "HCHO* → HCHO(g)", "times": "3", "rev-vdW-DF2": [2.47, 2.47, -8.6, -4.1, -1.0], "r²SCAN+rVV10": [2.85, 2.85, -12.6, -7.4, -3.8], "optB88-vdW": [2.38, 2.38, -7.6, -3.3, -0.3], "RPBE": [1.67, 1.67, 0.0, 3.0, 5.1], "log10_prefactor": 17.6}]}]}, "competing_reactions": {"fastest_steps_of_each_reactant_and_ligand": {"W(CH3)6*": [{"step": "W(CH3)6* → W(CH3)5* + CH3*", "rev-vdW-DF2": [-4.26, 0.04, 11.7, 11.7, 11.8], "r²SCAN+rVV10": [-4.71, 0.02, 12.0, 12.0, 12.0], "optB88-vdW": [-3.77, 0.09, 11.2, 11.3, 11.4], "RPBE": [-3.08, 0.17, 10.4, 10.6, 10.8], "bonds_at_the_saddle": "W–C 2.31 Å", "log10_prefactor": 12.1}, {"step": "W(CH3)6* → W(CH2)(CH3)5* + H*", "rev-vdW-DF2": [-3.23, 0.41, 9.3, 9.9, 10.2], "r²SCAN+rVV10": [-3.65, 0.43, 9.1, 9.7, 10.1], "optB88-vdW": [-2.73, 0.47, 8.7, 9.3, 9.8], "RPBE": [-1.92, 0.58, 7.5, 8.3, 9.0], "bonds_at_the_saddle": "C–H 1.49 Å", "log10_prefactor": 13.5}, {"step": "W(CH3)6* + H* → W(CH3)5* + CH4*", "values": "as above"}, {"step": "W(CH3)6* → W(CH3)6(g)", "rev-vdW-DF2": [0.84, 0.84, 7.5, 9.0, 10.0], "r²SCAN+rVV10": [1.05, 1.05, 5.2, 7.1, 8.4], "optB88-vdW": [0.88, 0.88, 7.1, 8.7, 9.7], "RPBE": [-0.32, 0.0, 13.0, 13.1, 13.1], "log10_prefactor": 16.4}], "CH3OH*": [{"step": "CH3OH* → CH3O* + H*", "values": "as above"}, {"step": "CH3OH* → CH3OH(g)", "rev-vdW-DF2": [0.9, 0.9, 7.2, 8.7, 9.7], "r²SCAN+rVV10": [1.05, 1.05, 5.6, 7.4, 8.6], "optB88-vdW": [0.92, 0.92, 7.0, 8.5, 9.6], "RPBE": [0.32, 0.32, 13.0, 13.1, 13.1], "log10_prefactor": 16.6}, {"step": "CH3OH* → CH2OH* + H*", "rev-vdW-DF2": [-0.6, 0.72, 5.8, 6.8, 7.6], "r²SCAN+rVV10": [-0.8, 0.72, 5.8, 6.9, 7.6], "optB88-vdW": [-0.48, 0.82, 4.7, 6.0, 6.9], "RPBE": [-0.35, 0.91, 3.8, 5.2, 6.2], "bonds_at_the_saddle": "C–H 1.46 Å", "log10_prefactor": 13.2}], "CH3*": [{"step": "CH3* → CH2* + H*", "rev-vdW-DF2": [-0.43, 0.58, 8.4, 9.3, 10.0], "r²SCAN+rVV10": [-0.52, 0.62, 8.0, 8.9, 9.6], "optB88-vdW": [-0.39, 0.6, 8.1, 9.1, 9.7], "RPBE": [-0.39, 0.62, 8.0, 9.0, 9.7], "bonds_at_the_saddle": "C–H 1.69 Å", "log10_prefactor": 14.4}, {"step": "CH3* → CH3(g)", "rev-vdW-DF2": [2.71, 2.71, -11.5, -6.5, -3.1], "r²SCAN+rVV10": [2.76, 2.76, -11.9, -6.9, -3.4], "optB88-vdW": [2.58, 2.58, -10.0, -5.3, -2.1], "RPBE": [2.09, 2.09, -4.8, -1.1, 1.5], "log10_prefactor": 17.3}]}, "the_precursor_alone": {"about": "One dose and purge of the precursor on the clean face at 400 °C, in rev-vdW-DF2's simulation.", "gases_given_off_less_taken_up_per_nm2": {"H2(g)": 21, "W(CH3)6(g)": -2.3, "CH4(g)": 0.006}, "left_on_each_nm2": {"C2*": 7.0}, "one_of_its_routes": "W(CH3)6(g) → W(s) + 9 H2(g) + 3 C2*", "steps": [{"step": "W(CH3)6(g) → W(CH3)6*", "values": "as above"}, {"step": "W(CH3)6* → W(CH3)5* + CH3*", "values": "as above"}, {"step": "W(CH3)5* → W(CH3)4* + CH3*", "values": "as above"}, {"step": "W(CH3)4* → W(CH3)3* + CH3*", "values": "as above"}, {"step": "W(CH3)3* → W(CH3)2* + CH3*", "values": "as above"}, {"step": "W(CH3)2* → W(CH2)(CH3)* + H*", "rev-vdW-DF2": [-0.2, 0.4, 10.0, 10.6, 11.0], "r²SCAN+rVV10": [-0.32, 0.43, 9.7, 10.3, 10.8], "optB88-vdW": [-0.07, 0.43, 9.7, 10.3, 10.8], "RPBE": [-0.02, 0.44, 9.6, 10.2, 10.7], "bonds_at_the_saddle": "C–H 1.62 Å", "log10_prefactor": 14.1}, {"step": "W(CH2)(CH3)* → W(CH3)* + CH2*", "rev-vdW-DF2": [0.05, 0.59, 8.0, 9.2, 10.0], "r²SCAN+rVV10": [0.03, 0.58, 8.1, 9.3, 10.1], "optB88-vdW": [-0.04, 0.51, 8.9, 9.9, 10.6], "RPBE": [-0.25, 0.35, 10.6, 11.3, 11.8], "bonds_at_the_saddle": "W–C 2.98 Å", "log10_prefactor": 14.4}, {"step": "W(CH3)* → W(CH2)* + H*", "rev-vdW-DF2": [-0.41, 0.39, 8.5, 9.0, 9.4], "r²SCAN+rVV10": [-0.53, 0.47, 7.7, 8.3, 8.8], "optB88-vdW": [-0.24, 0.49, 7.5, 8.1, 8.6], "RPBE": [0.02, 0.7, 5.2, 6.3, 7.1], "bonds_at_the_saddle": "C–H 1.56 Å", "log10_prefactor": 12.5}, {"step": "W(CH2)* → W* + CH2*", "rev-vdW-DF2": [-0.39, 0.22, 10.5, 10.8, 11.1], "r²SCAN+rVV10": [-0.41, 0.2, 10.6, 11.0, 11.2], "optB88-vdW": [-0.41, 0.21, 10.5, 10.9, 11.2], "RPBE": [-0.43, 0.22, 10.4, 10.8, 11.1], "bonds_at_the_saddle": "W–C 3.13 Å", "log10_prefactor": 12.8}, {"step": "CH3* → CH2* + H*", "times": "4", "values": "as above"}, {"step": "CH2* → CH* + H*", "times": "6", "rev-vdW-DF2": [-0.88, 0.18, 11.9, 12.1, 12.2], "r²SCAN+rVV10": [-1.08, 0.09, 12.8, 12.9, 12.9], "optB88-vdW": [-0.86, 0.22, 11.4, 11.7, 11.9], "RPBE": [-0.92, 0.15, 12.2, 12.3, 12.5], "bonds_at_the_saddle": "C–H 1.46 Å", "log10_prefactor": 13.7}, {"step": "CH* → C* + H*", "times": "6", "rev-vdW-DF2": [0.11, 1.28, 0.6, 2.8, 4.4], "r²SCAN+rVV10": [0.01, 1.27, 0.7, 2.9, 4.4], "optB88-vdW": [0.17, 1.33, 0.1, 2.3, 4.0], "RPBE": [0.25, 1.32, 0.2, 2.5, 4.1], "bonds_at_the_saddle": "C–H 1.58 Å", "log10_prefactor": 14.1}, {"step": "2 C* → C2*", "times": "3", "rev-vdW-DF2": [-0.17, 1.71, -4.8, -1.7, 0.5], "r²SCAN+rVV10": [-0.07, 1.87, -6.5, -3.1, -0.7], "optB88-vdW": [-0.24, 1.65, -4.1, -1.1, 1.0], "RPBE": [-0.37, 1.5, -2.5, 0.2, 2.2], "bonds_at_the_saddle": "C–C 2.04 Å", "log10_prefactor": 13.4}, {"step": "2 H* → H2*", "times": "9", "rev-vdW-DF2": [1.03, 1.07, 2.5, 4.6, 6.0], "r²SCAN+rVV10": [1.21, 1.23, 0.6, 3.0, 4.8], "optB88-vdW": [1.0, 1.05, 2.8, 4.7, 6.1], "RPBE": [1.01, 1.06, 2.7, 4.7, 6.1], "bonds_at_the_saddle": "H–H 1.05 Å", "log10_prefactor": 14.0}, {"step": "H2* → H2(g)", "times": "9", "rev-vdW-DF2": [0.43, 0.43, 10.3, 11.0, 11.5], "r²SCAN+rVV10": [0.58, 0.58, 8.8, 9.7, 10.4], "optB88-vdW": [0.37, 0.37, 11.0, 11.5, 11.9], "RPBE": [0.25, 0.25, 12.2, 12.6, 12.8], "log10_prefactor": 14.8}, {"step": "W* → W(s)", "values": "as above"}]}, "by_thermodynamics": {"about": "Each reactant's most favourable overall reaction by itself or with the film, whatever its rate, among the calculated solids and this network's gases, by rev-vdW-DF2's free energy at 300 °C.", "W(CH3)6": {"reaction": "5 W(s) + W(CH3)6(g) → 6 WC(s) + 9 H2(g)", "electronic energy, and free energy at 200, 300 and 400 °C with each gas at 1 bar, in eV": {"rev-vdW-DF2": [-3.92, -9.65, -10.49, -11.33], "r²SCAN+rVV10": [-2.99, -8.71, -9.55, -10.39], "optB88-vdW": [-3.48, -9.2, -10.04, -10.88], "RPBE": [-1.57, -7.3, -8.13, -8.98]}, "agreement": "The functionals agree on the sign at 300 °C, where they differ by up to 2.36 eV, or 25% of its mean size."}, "CH3OH": {"reaction": "1.362 W(s) + CH3OH(g) → 0.02128 W17O47(s) + WC(s) + 2 H2(g)", "electronic energy, and free energy at 200, 300 and 400 °C with each gas at 1 bar, in eV": {"rev-vdW-DF2": [-1.29, -1.99, -2.04, -2.11], "r²SCAN+rVV10": [-1.2, -1.9, -1.96, -2.02], "optB88-vdW": [-1.41, -2.11, -2.16, -2.23], "RPBE": [-0.6, -1.29, -1.35, -1.41]}, "agreement": "The functionals agree on the sign at 300 °C, where they differ by up to 0.81 eV, or 43% of its mean size."}}, "decomposition_in_the_gas": {"method": "Single points in Gaussian bases in our DFT code, on PBE0-D3(BJ) structures, for the single steps that a search with the learned potential OrbMol-v2 found likeliest. Saddles have transition-state theory's rates, and bonds that break without one a ceiling, from rejoining at every collision. The rates are for 10 Pa of the vapour in 100 Pa of N2, and are forward ones alone, so less is lost where the products rejoin. Surfaces, chains and routes of several steps aren't counted, and can be far faster. Against 5 measured rates of silanes' and aluminium alkyls' eliminations at high pressure, the rates were off by a mean factor of 18.1 in ωB97M-V, 19.8 in PBE0-D3(BJ) and 86.0 in r²SCAN-D4. As free-energy barriers, in ωB97M-V, 8 differences between them of over 0.2 eV (0.68 on average) were 29% off, and 100% had the right sign. So ωB97M-V missed our pass mark (tenfold, with differences under 50% off and 85% right in sign). No transition metal's rate was checked, nor the slowing at low pressure. These rates aren't in the simulation.", "W(CH3)6": {"fastest_at_400_°C": "W(CH3)6 → W(CH3)5 + CH3", "log10 of a ceiling on the calculated channels' forward rate per second at 200, 300 and 400 °C": {"ωB97M-V": [3.1, 5.5, 6.3], "PBE0-D3(BJ)": [3.7, 5.7, 6.4], "r²SCAN-D4": [4.3, 5.9, 6.5], "ωB97M(2)": [1.8, 4.8, 6.1], "CCSD(T)": [2.6, 5.3, 6.2]}}, "CH3OH": {"fastest_at_400_°C": "CH3OH → CH3 + OH", "log10 of a ceiling on the calculated channels' forward rate per second at 200, 300 and 400 °C": {"ωB97M-V": [-27.2, -20.1, -15.0], "PBE0-D3(BJ)": [-26.3, -19.3, -14.4], "r²SCAN-D4": [-24.5, -17.9, -13.2], "ωB97M(2)": [-27.5, -20.3, -15.2], "CCSD(T)": [-26.8, -19.7, -14.8]}}}}, "simulated_growth": {"about": "Simulated every 25 °C. Growth is the metal's atoms a nm² in the last cycle, and counts from 0.15. It's unlimited, as in chemical vapour deposition, if it's over 30 or if a dose of the precursor by itself still deposits over a quarter as much after 200 to 1,900 s of it, on the shared steps, which lack any traps or routes that this cycle's add. That deposit may then still be changing, by tenfold or more. What one reactant deposits otherwise is named at about that share, and etching is a net loss of the metal. Such rates assume an endless supply of gas. Self-limited growth needn't be saturated, since the cycle may clear the residues that stop a reactant by itself. A window is where growth is self-limited, the metal's share of the deposit is within 9 at.% of the film's, the precursor doesn't go on depositing with its residues, and no foreign solid is named. One is named only if it's favoured at the end of every dose (in unlimited growth, of the precursor's), among the elements and the incomplete set of compounds, nearly all binary, that were calculated. The face also has to hold over one atom a nm² of each of its foreign elements, even if only in whole ligands, so a solid may be favoured within a window too. Of several, the one that gains most for each of its atoms is named, though another may be more stable. All four functionals put every checked deposition from a halide, a carbonyl or RuO4 too far uphill, by about half of its enthalpy's mean size, so a lack of growth, or etching, may be false even where they agree.", "doubt": "The precursor's carbon has no sink in the model's main runs, so any that stays shuts the face, and limits the growth by assumption. A lack of deposition by the precursor alone, or a window's upper end, is therefore no sign that it's stable. In the other limit, if its carbon can also become graphite with no barrier, which may be too easy, the precursor alone first goes on depositing at 100 °C in rev-vdW-DF2. Only bare C atoms and chains become graphite, so any other fragments can jam the face, and delay that by over 100 K.", "rev-vdW-DF2": {"outcomes": {"50 to 600 °C": "no growth of W, with solid C favoured", "625 to 650 °C": "no growth of W, with solid WC favoured"}, "°C": [100, 150, 200, 250, 300, 350, 400], "W in a cycle": [0, 0, 0, 0, 0, 0, 0], "W from the precursor alone, with no sink for its carbon": [0, 0, 0, 0, 0, 0, 0], "W from the precursor alone, if its residues can form solids, and its carbon graphite, with no barrier": [0.99, 6.3, 6.4, 5.9, 5.5, 5.4, 5.5], "C left in broken ligands by its first dose": [14, 14, 13, 13, 14, 14, 14], "at_400_°C_where_the_cycles_give_no_growth": {"left_on_each_nm2": {"C2*": 7.0}}}, "r²SCAN+rVV10": {"outcomes": {"50 to 650 °C": "no growth of W, with solid C favoured"}, "°C": [100, 150, 200, 250, 300, 350, 400], "W in a cycle": [0, 0, 0, 0, 0, 0, 0], "W from the precursor alone, with no sink for its carbon": [0, 0, 0, 0, 0, 0, 0], "W from the precursor alone, if its residues can form solids, and its carbon graphite, with no barrier": [0.026, 2.0, 8.6, 8.2, 7.7, 7.4, 7.4], "C left in broken ligands by its first dose": [14, 14, 14, 14, 14, 14, 14], "at_400_°C_where_the_cycles_give_no_growth": {"left_on_each_nm2": {"C2*": 7.0}}}, "optB88-vdW": {"outcomes": {"50 to 575 °C": "no growth of W, with solid C favoured", "600 to 650 °C": "no growth of W, with solid WC favoured"}, "°C": [100, 150, 200, 250, 300, 350, 400], "W in a cycle": [0, 0, 0, 0, 0, 0, 0], "W from the precursor alone, with no sink for its carbon": [0, 0, 0, 0, 0, 0, 0], "W from the precursor alone, if its residues can form solids, and its carbon graphite, with no barrier": [0.73, 4.9, 5.8, 5.2, 4.7, 4.4, 4.3], "still_changing_in_the_last_cycle": "575 °C", "C left in broken ligands by its first dose": [13, 14, 13, 13, 14, 14, 14], "at_400_°C_where_the_cycles_give_no_growth": {"left_on_each_nm2": {"C2*": 7.0, "O*": 0.059}}}, "RPBE": {"outcomes": {"50 to 600 °C": "no growth of W, with solid WC favoured", "625 to 650 °C": "no growth of W"}, "°C": [100, 150, 200, 250, 300, 350, 400], "W in a cycle": [0, 0, 0, 0, 0, 0, 0], "W from the precursor alone, with no sink for its carbon": [0, 0, 0, 0, 0, 0, 0], "W from the precursor alone, if its residues can form solids, and its carbon graphite, with no barrier": [0, 0, 0, 0, 0, 0, 0], "C left in broken ligands by its first dose": [0, 0, 0, 0, 0, 0, 0.0089], "at_400_°C_where_the_cycles_give_no_growth": {"left_on_each_nm2": {"O*": 10, "C2*": 5.4, "C*": 0.064}, "most_limiting_step": "None was found within a few cycles, but making C* + O* → CO* ten times faster both ways helps later. Over the last 20 of 200 more cycles the mean growth is 0.00063 with that haste, and 0.00024 without. No other step was followed so long."}}, "rev-vdW-DF2, if every adsorbate crowds every other": {"50 to 75 °C": "no growth of W, with solid WC favoured", "100 to 450 °C": "no growth of W, with solid C favoured", "475 to 650 °C": "no growth of W, with solid WC favoured"}}, "one_simulated_cycle": {"about": "Cycle 100 of rev-vdW-DF2's simulation at 400 °C, on each nm². Only the largest amounts are given.", "doses": [{"dose": "W(CH3)6", "gases_given_off_less_taken_up": {}, "left_after_its_purge": {"C2*": 7.0}}, {"dose": "CH3OH", "gases_given_off_less_taken_up": {}, "left_after_its_purge": {"C2*": 7.0}}]}, "simulated_window_up_to_400_°C": {"rev-vdW-DF2": "none", "r²SCAN+rVV10": "none", "optB88-vdW": "none", "RPBE": "none", "agreement": "No functional has one.", "rev-vdW-DF2, if every adsorbate crowds every other": "none"}}